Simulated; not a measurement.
{"formula": "BaNiScS3", "space_group": "Cmcm", "property": "magnetic ground state among collinear orders", "method": {"name": "r²SCAN", "program": "dft", "known_error": "On metals of V to Ni other than oxides and halides in our tests, it told rightly whether a magnet has a net moment or is an antiferromagnet in 82 of 96, made strong magnets' net moments 14% too large on average, and gave moments to 13 of 22 that have no magnetic order. Its competing phases and elements may have used any of our builds. Put on one zero, their energies agreed within 0.13 meV per atom in nine of ten, but about one magnetic run in fifty ended in another state."}, "notes": ["The moments are spins alone, and a site's is that within a sphere whose radius is about 0.4 of its atom's shortest bond.", "A label such as S1 counts that element's sites, in the structure's order.", "Plain r²SCAN's moments in the antiferromagnetic metals that we tested were about right where the measured ones are large, but 1 to 2 μB too high where those are about 2 μB or less. Plain r²SCAN also gives moments, small or large, to many metals that have no magnetic order.", "Without a U, r²SCAN can turn an insulating sulfide or selenide with moments into a metal, as r²SCAN did GaV₄S₈ in our tests, though most such metals had no gap in HSE06 either."], "caution": "Some of these results are doubtful; see the notes after them.", "values": {"magnetic_order": "antiferromagnetic", "kind_of_order_is_decided_in_this_method": false, "net_moment_μB_per_formula_unit": 0.0, "site_moments_μB": {"Ni": [0.84, -0.84], "Sc": [0.06, -0.06, 0.0], "S1": [0.05, -0.05], "S2": [0.04, -0.04]}, "list_of_orders_from_another_structure_or_filling": [{"order": "the ground state's order (spins opposed in none of the Ni–Ni pairs at 3.87 Å, half at 4.90 Å and none at 7.02 Å)", "energy_meV_per_magnetic_atom": -8.3}, {"order": "spins opposed in none of the Ni–Ni pairs at 3.87 Å, half at 4.90 Å and all at 7.02 Å", "energy_meV_per_magnetic_atom": -5.8}, {"order": "parallel spins", "energy_meV_per_magnetic_atom": 0}, {"order": "spins opposed in none of the Ni–Ni pairs at 3.87 Å, none at 4.90 Å and all at 7.02 Å", "energy_meV_per_magnetic_atom": 0.6}, {"order": "spins opposed in all of the Ni–Ni pairs at 3.87 Å, half at 4.90 Å and half at 7.02 Å", "energy_meV_per_magnetic_atom": 59}]}, "structure": {"cell": {"a": 3.87, "b": 13.431, "c": 9.748}, "sites": [["Ba", "4c", 0, 0.2571, 0.25], ["Ni", "4c", 0, 0.5297, 0.25], ["Sc", "4a", 0, 0, 0], ["S", "4c", 0, 0.9392, 0.25], ["S", "8f", 0, 0.3739, 0.5579]], "relaxed_in": "r²SCAN", "starting_structure": "a calculated one from the Alexandria database"}, "ground_state": {"method": "r²SCAN", "program": "dft", "energy_above_hull_meV_per_atom": 25}, "notes_on_the_results": {"notes": ["By their coarse meshes of k-points, the list's energies can be several meV off.", "The runs in the list of orders had another structure, spin state or filling of the orbitals than the ground state, so their energies don't measure the coupling of its spins.", "The magnetic order is undecided, since the lowest states are too close to rank with confidence. One of them has a net moment of 1.0 μB per formula unit, and the values are for another. Spins are parallel out to 3.87 Å, and opposed in half of the Ni–Ni pairs at 4.94 Å and in half at 6.27 Å. The spins form (001) layers 4.9 Å apart, two up and two down.", "This is the lowest state found from ten collinear starts. The list's distances and energies, per Ni, are from rougher runs with fewer k-points, on the structure to which parallel spins first relaxed. With the two compared states relaxed and with the full k-points, this state lies 1.2 meV per Ni below parallel spins. The list leaves out further states, from +52 up.", "Parallel spins gain 30 meV per Ni by a distortion that changes the crystal's symmetry, to which an opposed order led, and the comparison allows for that.", "In its magnetic order, a distortion strains the crystal by up to 0.8% and shifts atoms by up to 0.08 Å, which is averaged out in the structure that is given. Before that averaging, Ni has 4 S (1 at 2.26 and 3 at 2.29 Å)."]}}